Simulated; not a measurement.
{"formula": "VPt3", "space_group": "Pm-3m", "property": "orbital make-up of the electronic states", "method": {"name": "r²SCAN, with Löwdin's projections of the states", "program": "our DFT code", "known_error": "In our tests on 61 crystals, our DFT code and VASP agreed within 0.05 eV on a centre and 1 point on a share nine times in ten, but another choice of orbitals often changes a share by 10 to 60% of itself, and typically moves a centre by 0.1 eV, or by 0.3 for an early metal's d and 0.7 for a metal's p."}, "notes": ["Our DFT code projects the states on free atoms' orbitals, made orthogonal by Löwdin's method, and our own script averages over energy, so counts and shares are approximate.", "A shell's centre is the mean energy of the middle 80% of its filled states, over all its element's atoms, and its marks are the means around their 10% and 90% points. Its count includes its share of the bonds, so a formally empty shell has one too.", "Energies are from the Fermi level, and states are counted down to −12 eV, or −17 for V 3d. A shell may have gaps between its marks, so its centre is a mean and needn't be a level. Weight in a distant band can pull a mark far out, and the centre too.", "Densities of states are of both spins, and are converged to about 5%, except beside narrow peaks and in dips. Those at the Fermi level are averaged over about 0.1 eV, so beside a steep edge they take in its tail.", "The rest of the states lies in shells that aren't named, such as most elements' outer s, or in no orbital, as between the atoms. Most metals' empty p shells aren't projected on, so their neighbours' counts and shares take in part of that weight.", "These states are calculated without spin–orbit coupling, which would split Pt 5d.", "The remaining notes are on the crystal's structure and ground state.", "r²SCAN can give a metal moments that are too large, or that the real one lacks, and can choose the wrong order."], "values": {"filled_shells": {"V 3d": {"electrons_per_atom": 3.7, "centre_eV": -2.17, "lower_mark_eV": -5.7, "upper_mark_eV": -0.3}, "Pt 5d": {"electrons_per_atom": 8.9, "centre_eV": -3.89, "lower_mark_eV": -6.3, "upper_mark_eV": -1.3}}, "states_at_the_fermi_level_per_eV_per_atom": 0.95, "mean_states_per_eV_per_atom_in_ranges_from_the_fermi_level": {"−1.5 to 0 eV": 0.84, "−0.3 to 0 eV": 0.94, "0 to 0.3 eV": 0.82, "0 to 1.5 eV": 0.85}, "shares_at_the_fermi_level_percent": {"Pt 5d": 57, "V 3d": 39, "the rest": 3}, "states_at_the_fermi_level_per_eV_per_atom_of_its_element": {"V 3d": 1.5, "Pt 5d": 0.72}}, "structure": {"cell": {"a": 3.899}, "sites": [["V", "1a", 0, 0, 0], ["Pt", "3c", 0, 0.5, 0.5]], "relaxed_in": "r²SCAN", "starting_structure": "a measured one from the Crystallography Open Database"}, "ground_state": {"method": "r²SCAN", "program": "our DFT code", "energy_above_hull_meV_per_atom": 0, "magnetic_order": "ferromagnetic"}, "notes_on_the_results": {"notes": ["Within 1.5 eV of the Fermi level the density of states, per eV and atom and averaged over about 0.1 eV, is highest (1.22) at +1.40 eV. Within 1.5 eV of the Fermi level it is lowest (0.54) at +0.55 eV."]}, "run_times": {"this_property": ["Our DFT code, r²SCAN single point with density of states (4 atoms, 9×9×9 k-mesh, 17×17×17 k-mesh for the density of states, spin-polarised): 22 s on 4 vCPUs (AMD EPYC)."]}}